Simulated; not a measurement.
{"formula": "W2MoTe2Se4", "space_group": "P3m1", "property": "effective masses", "method": {"name": "r²SCAN+rVV10 without spin–orbit coupling or phonons, as the bare bands' conductivity masses, averaged over each edge's carriers at 300 K", "program": "The DFT code and BoltzTraP2 26.3.1", "known_error": "In our tests against HSE06 with spin–orbit coupling, r²SCAN's mean masses were 8% off for the electrons of 12 semiconductors and 13% off for the holes of nine, which were mostly too light."}, "notes": ["A carrier's mass is the harmonic mean over directions.", "The distance to the next band is the least at one k-point, among the states within 0.1 eV of the edge.", "Spin–orbit coupling on its heavy atoms can change the masses markedly.", "Values are capped at 50 mₑ. A heavier mass is only rough, and the interpolation's noise can make it far too light.", "The remaining notes are on the crystal's structure and ground state.", "The ground state's two gaps alone don't show whether spin–orbit coupling has inverted the bands.", "Without spin–orbit coupling, a narrow gap in r²SCAN+rVV10 of a compound of Sb, Te, Hg or Tl can be too wide as well as too narrow.", "With spin–orbit coupling a gap in r²SCAN+rVV10 is usually too narrow, unless the bands are inverted, so it needn't be nearer the real one than the gap without."], "caution": "The crystal's structure or ground state is in some doubt; see the notes after the results.", "values": {"electron_mass_mₑ": 0.74, "electron_masses_by_direction_mₑ": {"in the ab plane": 0.49, "along c": "over 50"}, "electron_density_of_states_mass_mₑ": 1.6, "effective_density_of_conduction_states_at_300_K_per_cm3": 4.9e+19, "conduction_bottom_at": "K", "distance_to_the_next_conduction_band_eV": 0.26, "hole_mass_mₑ": 0.88, "hole_masses_by_direction_mₑ": {"in the ab plane": 0.59, "along c": "over 50"}, "hole_density_of_states_mass_mₑ": 1.7, "effective_density_of_valence_states_at_300_K_per_cm3": 5.6e+19, "valence_top_at": "H", "distance_to_the_next_valence_band_eV": 0.63}, "structure": {"cell": {"a": 3.376, "c": 20.868}, "sites": [["W", "1a", 0, 0, 0], ["W", "1b", "1/3", "2/3", 0.33], ["Mo", "1a", 0, 0, 0.6589], ["Te", "1a", 0, 0, 0.2406], ["Te", "1a", 0, 0, 0.4194], ["Se", "1b", "1/3", "2/3", 0.0786], ["Se", "1b", "1/3", "2/3", 0.5805], ["Se", "1b", "1/3", "2/3", 0.7371], ["Se", "1b", "1/3", "2/3", 0.9215]], "relaxed_in": "r²SCAN+rVV10", "starting_structure": "a calculated one from the Alexandria database"}, "ground_state": {"method": "r²SCAN+rVV10", "program": "dft", "energy_above_hull_meV_per_atom": 66, "magnetic_order": "none"}, "notes_on_the_results": {"notes": ["The conduction band comes within 0.02 eV of its bottom at H too.", "Electrons, whose edge lies at K: 0.49 mₑ in the ab plane and over 78000 along c, with a harmonic mean of 0.74. Their band comes within 0.02 eV of that edge at H, where the gap counts as direct. Their density-of-states mass, with all bands and valleys, is 1.56 mₑ. At the edge's own wavevector, the next band lies 0.26 eV higher. Among the states within 0.1 eV of the edge, that vertical distance is no smaller.", "Holes, whose edge lies at H: 0.59 mₑ in the ab plane and 890 along c, with a harmonic mean of 0.88. Their density-of-states mass, with all bands and valleys, is 1.70 mₑ. At the edge's own wavevector, the next band lies 0.63 eV lower. Among the states within 0.1 eV of the edge, that vertical distance is no smaller.", "The remaining notes are on the crystal's structure and ground state.", "Another structure of this formula, one from the Materials Project in space group P-6m2, lies 26 meV per atom below the crystal."]}, "run_times": {"this_property": ["r²SCAN+rVV10 single point with band energies, 2 runs (9 atoms, 144 k-points): 19 s (bands at 38 k-points) and 19 s (bands at 1 k-point) on 4 vCPUs (Intel Xeon).", "r²SCAN+rVV10 single point with band energies, 4 runs (9 atoms, 144 k-points): from 17 s (bands at 112 k-points) to 41 s (bands at 320 k-points) on 16 vCPUs (Intel Xeon), summing to 1.9 min.", "BoltzTraP2, band interpolation and Boltzmann transport (9 atoms, 4 bands, 226 irreducible k-points): 4 s on 4 vCPUs (AMD EPYC).", "Together these used 33 vCPU-minutes."]}}